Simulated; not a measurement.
{"formula": "C18H6F6N2O4", "space_group": "P2_1/c", "property": "point defect", "of": {"defect": "N vacancy"}, "method": {"name": "HSE06 supercell at one k-point, with the atoms held where r²SCAN+rVV10 left them after a search in PBEsol, and corrected for its size", "program": "VASP 6.6.1, with our DFT code for the band gap and the permittivities, and pydefect 0.10.1 for the correction", "known_error": "Seven anion vacancies' levels were 0.5 eV from measured ones on average."}, "notes": ["Charges from +3 to −1 were calculated, in a supercell of 144 atoms whose images lie 9.6 Å apart. There, at one mean-value k-point, away from Γ, VASP relaxed 14 defect structures with PBEsol, and then, with r²SCAN+rVV10, the best at each charge that the defect held. A relaxation stops, often at its first step in the second functional, once it is predicted to gain under 4 meV more in the first or 8 meV in the second, and that gain is counted. One that runs out of steps may have up to 50 meV left. The size correction (after Kumagai and Oba) uses a static permittivity of 3.0 to 4.2 by axis.", "Only the nearest neighbours are listed, so longer bonds may be left out.", "The remaining notes are on the crystal's structure and ground state.", "In a crystal of molecules, the gap in r²SCAN+rVV10 was typically 35 to 45% narrower than by G₀W₀ in our tests."], "caution": "Some of these results are doubtful; see the notes after them.", "structure": {"cell": {"a": 10.365, "b": 4.792, "c": 17.428, "beta": 121.24}, "sites": [["C", "4e", 0.0127, 0.2657, 0.424], ["C", "4e", 0.0526, 0.0513, 0.4866], ["C", "4e", 0.069, 0.5803, 0.3338], ["C", "4e", 0.1128, 0.1434, 0.8987], ["C", "4e", 0.1974, 0.5666, 0.0228], ["C", "4e", 0.256, 0.2344, 0.4349], ["C", "4e", 0.2976, 0.0211, 0.498], ["C", "4e", 0.3082, -0.0113, 0.8496], ["C", "4e", 0.3981, 0.5942, 0.3067], ["H", "4e", 0.0963, 0.6328, 0.6074], ["H", "4e", 0.2331, 0.7328, 0.0715], ["H", "4e", 0.4079, 0.5756, 0.0268], ["O", "4e", 0.0476, 0.2072, 0.2032], ["O", "4e", 0.1799, 0.6586, 0.3147], ["N", "4e", 0.3535, 0.1842, 0.9071], ["F", "4e", 0.3348, 0.0179, 0.7242], ["F", "4e", 0.4004, 0.629, 0.7978], ["F", "4e", 0.4601, 0.4977, 0.6452]], "relaxed_in": "r²SCAN+rVV10", "starting_structure": "a measured one from the Crystallography Open Database"}, "values": {"host_band_gap_eV": 3.39, "stable_charges": [1, 0, -1], "transition_levels": [{"charges": "+1/0", "above_valence_band_eV": 0.25, "below_conduction_band_eV": 3.14}, {"charges": "0/-1", "above_valence_band_eV": 2.66, "below_conduction_band_eV": 0.73}]}, "ground_state": {"method": "r²SCAN+rVV10", "program": "our DFT code", "energy_above_hull_meV_per_atom": 259, "magnetic_order": "none"}, "notes_on_the_results": {"notes": ["VASP then ran HSE06 on three of the defect's structures and on the perfect cell, with the atoms held. Those are the states that were stable in r²SCAN or might become so, and the hybrid hasn't tested any other charge. The valence-band top is the perfect cell's highest level, moved by r²SCAN's step from its k-point to the true top, and the gap of 3.4 eV is HSE06's by our DFT code.", "As the Fermi level rises through the gap, the defect's charge goes from +1 to 0, then −1. (+1/0) lies 0.25 eV above the valence-band top and 3.14 eV below the conduction-band bottom. (0/−1) lies 2.66 eV above the valence-band top and 0.73 eV below the conduction-band bottom.", "Counting from the valence-band top, the study from r²SCAN+rVV10's energies, in the same gap, has (+1/0) at 0.26 eV; (0/−1) at 2.56 eV.", "At a charge of +1, one F atom nearby moves 1.2 Å towards the site, and then has 1 C at 1.35 Å, while 2 other F atoms move 0.8 Å towards the site, and two C have formed a bond of 1.41 Å. At a charge of 0, with one unpaired electron, one F atom nearby moves 1.2 Å towards the site, and then has 1 C at 1.36 Å, while 2 other F atoms move 0.7 Å towards the site, and two C have formed a bond of 1.42 Å. At a charge of −1, one F atom nearby moves 1.1 Å towards the site, and then has 1 C at 1.36 Å, while 2 other F atoms move 0.7 Å towards the site, and two C have formed a bond of 1.39 Å.", "HSE06 often makes so wide a gap too narrow, by a few tenths of an eV or, in the widest, by over 2 eV, so levels may lie further from one edge or both than is given, and one just inside the true gap may be missed.", "The remaining notes are on the crystal's structure and ground state.", "Its volume ends 8% smaller than in the measured structure from which it began. The calculation leaves out thermal and zero-point expansion."]}, "run_times": {"this_property": ["Our DFT code, r²SCAN single point, 2 runs (72 atoms): 10 s (16 k-points) and 55 s (48 k-points) on 16 vCPUs.", "Our DFT code, r²SCAN single point with band energies, 4 runs (72 atoms): from 10 s (30 k-points, bands at 4 k-points) to 24 s (16 k-points, bands at 42 k-points) on 16 vCPUs (AMD EPYC), summing to 59 s.", "Our DFT code, HSE06 single point with band energies (72 atoms, 18 k-points, bands at 3 k-points): 6.7 min on 32 vCPUs (Intel Xeon).", "Our DFT code, r²SCAN DFPT Γ-point phonons, permittivity and Born charges with their ground state (72 atoms, 24 k-points, further k-points of its own for the field's response): 10 min on 16 vCPUs (Intel Xeon).", "pydefect, finite-size charge corrections, 15 runs: 2 to 3 s each on 4 vCPUs (Intel Xeon), summing to 36 s.", "Its runs, timed or not, include those on the perfect crystal, and the semilocal search for the defect's structures."]}}